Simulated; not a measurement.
{"formula": "GaVO4", "space_group": "C2/m", "property": "point defect", "of": {"defect": "interstitial V"}, "method": {"name": "DD-RSH-CAM supercell at one k-point, with the atoms held where r²SCAN left them after a search in PBEsol, and corrected for its size", "program": "VASP 6.6.1, with our DFT code for the band gap and the permittivities, and pydefect 0.10.1 for the correction"}, "notes": ["Charges from +5 to −1 were calculated, in a supercell of 96 atoms whose images lie 9.8 Å apart. There, at one mean-value k-point, away from Γ, VASP relaxed 27 defect structures with PBEsol, and then, with r²SCAN, the best at each charge that the defect held. A relaxation stops, often at its first step in the second functional, once it is predicted to gain under 4 meV more in the first or 8 meV in the second, and that gain is counted. One that runs out of steps may have up to 50 meV left. The size correction (after Kumagai and Oba) uses a static permittivity of 16 to 75 by axis.", "Only its likeliest places were calculated, so a lower one may have been missed.", "The remaining notes are on the crystal's structure and ground state.", "In our tests on thirteen oxides of pentavalent V, the gap in r²SCAN was from 13% narrower than the measured one to 30% wider, and more often wider."], "caution": "Some of these results are doubtful; see the notes after them.", "values": {"stable_charges": null, "transition_levels": null}, "structure": {"cell": {"a": 12.028, "b": 3.615, "c": 6.548, "beta": 107.58}, "sites": [["Ga", "4i", 0.1991, 0, 0.3076], ["V", "4i", 0.0996, 0, 0.7348], ["O", "4i", 0.0488, 0, 0.3491], ["O", "4i", 0.1366, 0, 0.9978], ["O", "4i", 0.2557, 0, 0.6515], ["O", "4i", 0.3712, 0, 0.3046]], "relaxed_in": "r²SCAN", "starting_structure": "a calculated one from the Alexandria database"}, "ground_state": {"method": "r²SCAN", "program": "our DFT code", "energy_above_hull_meV_per_atom": 24, "magnetic_order": "none"}, "notes_on_the_results": {"notes": ["VASP then ran DD-RSH-CAM on seven of the defect's structures and on the perfect cell, with the atoms held. Those are the states that were stable in r²SCAN or might become so, with any other spin that lay lowest in PBEsol but that neither of the two could hold, and the hybrid hasn't tested any other charge. The valence-band top is the perfect cell's highest level, moved by r²SCAN's step from its k-point to the true top, and the gap of 4.8 eV is DD-RSH-CAM's by our DFT code. DD-RSH-CAM's share of exact exchange falls from 100% at short range to 20% at long range, which is the inverse of the crystal's electronic permittivity, and is half way between at 0.3 Å. Where a band edge is made of d levels whose shell isn't full, DD-RSH-CAM's gap can be far too wide: by 1 to 3 eV in the monoxides from MnO to NiO (Liu et al., 2020, J. Phys.: Condens. Matter 32, 015502). In our tests it is 0.7 eV too wide in TiO₂, whose shell is empty, and in LiCoO₂, whose cobalt has no moment, it is 6.5 eV where HSE06 gives 4.2.", "Its levels in DD-RSH-CAM aren't settled, since not every run finished soundly.", "Counting from the valence-band top, the study from r²SCAN's energies, in HSE06's gap of 3.7 eV, has (+5/+4) at 1.15 eV; (+4/+3) at 1.38 eV; (+3/+2) at 2.49 eV; (+2/+1) at 2.49 eV; (+1/0) at 2.84 eV; (0/−1) at 3.05 eV. That puts (+5/+4) 2.56 eV, (+4/+3) 2.33 eV, (+3/+2) 1.22 eV, (+2/+1) 1.22 eV, (+1/0) 0.87 eV and (0/−1) 0.66 eV below HSE06's conduction-band bottom. Not all of that study's levels are settled.", "These further numbers aren't settled. By DD-RSH-CAM's own states, at +5, +4, +3, +2, 0 and −1, (+5/+4) lies 0.23 eV above the valence-band top, (+4/+3) lies 1.18 eV above the valence-band top, (+3/0) lies 1.99 eV above the valence-band top and (0/−1) lies 2.41 eV above the valence-band top.", "The remaining notes are on the crystal's structure and ground state.", "The crystal lies 24 meV per atom above another structure of this formula, one built by analogy with a form of InVO₄, in space group Cmcm."], "on_the_method": {"known_error": "This sort of defect wasn't checked systematically, but donors' levels deeper than 0.1 eV were 0.4 eV from measured ones on average, and anion vacancies' 0.2 eV."}}, "run_times": {"this_property": ["Our DFT code, r²SCAN DFPT permittivity and Born charges with their ground state (12 atoms, 108 k-points, further k-points of its own for the field's response): 12 s on 16 vCPUs (AMD EPYC).", "Our DFT code, RPA@r²SCAN dielectric matrix at one q-point with its ground state (12 atoms, 6 k-points, 1,218 empty bands, 150 eV screening cutoff): 23 s on 16 vCPUs (Intel Xeon).", "Our DFT code, DD-RSH-CAM single point (12 atoms, 80 k-points): 85 s on 16 vCPUs (Intel Xeon).", "Our DFT code, DD-RSH-CAM's screened stand-in single point with band energies (12 atoms, 80 k-points, bands at 7 k-points): 3.2 min on 16 vCPUs (Intel Xeon).", "Our DFT code, r²SCAN single point (12 atoms, 80 k-points): 9 s on 4 vCPUs (Intel Xeon).", "Our DFT code, HSE06 single point with band energies (12 atoms, 80 k-points, bands at 7 k-points): 1.8 min on 16 vCPUs (Intel Xeon).", "Our DFT code, r²SCAN single point with band energies (12 atoms, 196 k-points, bands at 4 k-points): 8 s on 4 vCPUs (Intel Xeon).", "Our DFT code, r²SCAN DFPT Γ-point phonons, permittivity and Born charges with their ground state (12 atoms, 108 k-points, further k-points of its own for the field's response): 27 s on 16 vCPUs (AMD EPYC).", "pydefect, finite-size charge corrections, 38 runs: 2 to 4 s each on 4 vCPUs, summing to 1.7 min.", "Its runs, timed or not, include those on the perfect crystal, and the semilocal search for the defect's structures."]}}